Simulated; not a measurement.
{"material": "amorphous SiO₂/largely crystalline HfO₂ with an oxide layer of 50% Dy and 50% Gd", "family": "dipole layers between amorphous silica and largely crystalline hafnia", "design": {"dopant": "Dy", "codopant": "Gd", "share": 50}, "added_cations_1e14_per_cm2": {"Dy": 3.63, "Gd": 3.63}, "method": "Learned potentials made this structure. NEP89 quenched the two films, and PET-MAD relaxed them, and then, with every mass set to 25 u, melted the middle of the stack at 5000 K, held it at 3200 K for 4.5 ps, cooled it to 1400 K in 9 ps and then to 100 K, and relaxed it. r²SCAN in VASP at 420 eV (PAW, Γ point, dipole correction) then relaxed it for up to 12 steps, towards 0.12 eV/Å. Atoms tagged 0 stayed where the potentials put them, and those tagged 2 moved as one body. A threshold shift is the vacuum step of a blank, which is the same stack with a layer of HfO₂, less this stack's. The learned potential is poor for open 4f shells, so it melted Y in place of Dy, and only the DFT relaxation tells the two apart. There Dy is trivalent, with its 4f electrons held in the core, so their levels are left out of the gap. The learned potential is poor for open 4f shells, so it melted Y in place of Gd, and only the DFT relaxation tells the two apart. There Gd is trivalent, with its 4f electrons held in the core, so their levels are left out of the gap. Our DFT code has no PAW file of Eu, Gd or Yb with 4f in the core, so VASP calculated these cells. The undoped ones are our DFT code's.", "check_against_measurements": "This method missed its check: for six elements, differences between mean shifts were 0.32 V off, where 0.25 was allowed and predicting no change gives 0.44. That supports a large change's direction, and not its size. The other quantities are unchecked. Measured with Dy alone, in other stacks: about −0.25 V from a 1 nm cap, of which an unknown share reached the interface (Van Elshocht et al., Journal of Vacuum Science and Technology B 27, 209, 2009). Measured with Gd alone, in other stacks: about −0.35 V from a cap of unknown dose, though +0.11 V without the gate's silicon overlayer (Caraveo-Frescas et al., Applied Physics Letters, 2012).", "limits": "There is no silicon channel, gate metal or fixed charge, and the layer was put at the interface by hand. The potentials have no explicit long-range electrostatics. PET-MAD's energies favour large dipoles more than r²SCAN's do, so it probably exaggerates differences between layers. The slab's free faces can set its gap. The melt's height is fixed by an assumed volume for each oxide, which the added thickness mostly repeats.", "note": "This is one small glass. Its step scatters from glass to glass by 0.6 to 1.2 V, depending on the layer, so only the mean of many is a prediction. A state's shares are of its weight inside VASP's PAW spheres, and another division would give other shares.", "caution": "Some of these results are doubtful; see the notes after them.", "zero_of_the_shifts": "The blank only adds HfO₂ to HfO₂, which should shift nothing, yet its vacuum step lies 0.26 ± 0.05 V from that of the stack with no layer, for an unknown cause. So the zero of these shifts is unsure by about that much, and those from the blank were mostly more negative than the measured ones.", "threshold_shift_of_all_cells_V": {"mean": -0.397, "standard_error": 0.07, "cells": 128, "mean_from_the_stack_with_no_layer": -0.133}, "r2SCAN": {"vacuum_step_hafnia_less_silica_eV": -1.63, "slab_gap_eV": 3.415, "highest_filled_state_shares": {"Si": 0.02, "O": 0.94, "Hf": 0.0, "Dy": 0.04, "Gd": 0.0}, "lowest_empty_state_shares": {"Si": 0.0, "O": 0.15, "Hf": 0.85, "Dy": 0.0, "Gd": 0.0}, "threshold_shift_V": 0.469, "largest_force_left_eV_per_angstrom": 0.096, "dopants": {"Dy": {"effective_coordination_number": 5.09, "oxygen_bond_angstrom": 2.298, "share_of_its_oxygens_on_Si": 0.48, "share_of_its_oxygens_on_Hf": 0.61}, "Gd": {"effective_coordination_number": 5.09, "oxygen_bond_angstrom": 2.299, "share_of_its_oxygens_on_Si": 0.5, "share_of_its_oxygens_on_Hf": 0.67}}, "Si_O_Si_bridges": 38, "oxygens_on_one_Si": 20, "O_O_bonds": 0}, "structure_from_the_learned_potentials": {"cell_angstrom": [10.5, 10.5, 30.0], "elements": "Si Si O O Si O Si O Si Si O O O O O O Si O O Si O O Si O O O O O Si O O O O Si O O Si Si O O Si O Si Si O O Si Si O O O O O O Si O O O O O O O Si O O Si O Si Si O O Si O O O O O O Hf O Hf O O O Hf O O O O O O O Hf O O Hf O O O Hf O Hf Hf Hf Hf O Hf O Hf Hf O Hf O O O O O Hf O O Hf Hf O O Hf Hf O O O O O O O O O Hf Hf O O O Hf O Hf Hf O O O Dy O O Gd O Gd Gd O O Dy Gd Dy Dy O O O O", "tags": "01010000111000011101111001001111111001100001110001010110001110011110111022211112211121111122122211112122122121122121211221212111121112221121111211111111111111111111", "positions_angstrom": [[4.026, 0.804, 6.331], [5.061, 10.01, 17.429], [7.85, 9.579, 5.485], [7.547, 6.635, 10.447], [6.425, 9.243, 6.243], [7.815, 1.216, 8.699], [9.622, 6.257, 6.16], [5.628, 2.714, 8.979], [8.848, 0.534, 14.374], [2.496, 2.481, 10.833], [10.317, 5.484, 11.883], [0.784, 2.546, 5.64], [5.471, 4.987, 5.692], [0.204, 5.222, 5.46], [9.85, 6.064, 7.779], [5.498, 7.887, 9.481], [6.566, 1.606, 9.714], [1.887, 9.923, 9.683], [6.724, 6.075, 7.752], [6.346, 6.493, 9.308], [10.235, 4.167, 9.672], [3.697, 3.541, 10.548], [10.376, 3.997, 11.267], [9.876, 7.841, 5.814], [8.093, 5.905, 5.651], [6.474, 8.685, 11.761], [2.8, 4.302, 5.58], [1.184, 4.244, 7.653], [7.242, 7.252, 12.024], [5.801, 0.172, 10.047], [1.034, 6.48, 9.599], [2.092, 2.03, 9.349], [7.944, 10.286, 15.486], [4.676, 3.979, 9.299], [5.418, 5.288, 9.885], [3.598, 0.368, 7.865], [8.024, 10.09, 8.609], [2.434, 4.85, 14.663], [9.566, 1.857, 15.093], [4.524, 2.376, 6.175], [1.084, 0.961, 5.944], [5.212, 10.276, 5.859], [9.383, 9.387, 6.055], [3.418, 9.583, 14.998], [7.002, 3.582, 13.438], [2.817, 1.042, 11.607], [1.238, 4.073, 6.041], [2.177, 0.593, 8.654], [4.113, 4.438, 7.832], [6.278, 6.4, 12.954], [6.049, 7.687, 5.844], [3.527, 5.452, 13.613], [2.629, 0.649, 5.463], [8.545, 9.314, 9.951], [7.766, 2.576, 12.472], [6.734, 9.429, 7.845], [9.28, 9.691, 7.66], [1.032, 0.646, 7.531], [6.968, 2.297, 11.089], [1.295, 3.21, 11.613], [1.117, 7.167, 13.538], [10.432, 10.447, 5.362], [4.257, 4.004, 6.275], [7.945, 1.122, 13.171], [8.768, 7.376, 12.613], [2.536, 9.977, 11.177], [1.522, 8.988, 11.922], [0.467, 5.274, 8.673], [5.526, 9.146, 10.544], [2.154, 1.899, 17.176], [3.952, 9.137, 11.075], [6.55, 6.152, 6.158], [5.464, 9.818, 23.826], [7.929, 8.398, 22.483], [2.914, 9.941, 23.939], [7.464, 2.728, 20.179], [2.184, 3.348, 20.22], [9.645, 9.449, 19.147], [8.434, 4.621, 19.973], [10.437, 9.969, 23.982], [9.765, 1.394, 23.629], [4.994, 6.428, 16.527], [0.174, 8.169, 21.856], [7.897, 4.874, 18.012], [9.532, 4.732, 23.496], [10.433, 9.748, 16.481], [3.79, 9.13, 18.066], [10.437, 3.985, 17.134], [2.952, 4.781, 18.118], [0.199, 4.85, 21.91], [3.025, 6.599, 23.867], [7.954, 4.546, 22.312], [5.761, 1.534, 19.938], [0.529, 3.058, 23.776], [8.398, 6.424, 23.957], [6.685, 10.003, 22.256], [0.108, 1.119, 21.865], [6.054, 3.538, 16.164], [5.201, 5.132, 21.76], [1.042, 3.079, 18.569], [5.493, 1.342, 22.02], [3.766, 8.631, 20.135], [4.168, 8.281, 23.378], [1.858, 3.054, 22.25], [9.995, 5.933, 13.851], [2.681, 8.308, 21.963], [1.57, 10.004, 22.333], [9.867, 3.188, 19.772], [4.22, 1.094, 23.63], [9.618, 5.961, 17.062], [1.988, 6.588, 20.283], [9.591, 8.073, 23.534], [0.338, 6.484, 23.838], [5.289, 8.272, 21.661], [2.759, 4.846, 22.023], [2.171, 5.868, 15.871], [5.746, 1.785, 24.638], [9.086, 1.216, 19.754], [8.752, 5.099, 15.339], [8.616, 3.004, 24.338], [6.894, 6.373, 22.44], [3.651, 4.894, 20.046], [8.004, 0.914, 22.908], [1.824, 9.485, 20.108], [4.288, 4.982, 23.532], [0.289, 7.781, 19.66], [9.244, 3.116, 12.006], [7.327, 0.165, 20.404], [4.821, 3.331, 19.441], [3.445, 3.058, 23.701], [8.397, 7.556, 17.437], [7.28, 6.284, 20.388], [9.998, 10.058, 13.779], [5.517, 6.81, 23.814], [2.698, 1.19, 22.109], [1.652, 6.508, 22.269], [3.157, 6.808, 17.257], [8.356, 1.163, 17.92], [5.977, 4.337, 24.318], [4.604, 10.354, 20.262], [0.669, 8.82, 14.786], [4.39, 6.781, 19.224], [8.52, 9.626, 17.294], [6.806, 2.851, 23.398], [10.148, 7.209, 15.497], [0.926, 4.373, 14.202], [2.172, 0.127, 14.693], [8.171, 3.122, 16.405], [3.904, 8.78, 13.726], [3.148, 3.468, 15.184], [4.236, 3.032, 17.176], [2.524, 8.536, 15.914], [1.269, 2.15, 15.13], [6.482, 6.79, 18.18], [5.191, 1.047, 17.983], [0.476, 1.203, 18.941], [1.545, 10.126, 17.911], [5.701, 4.98, 14.456], [3.076, 7.317, 12.512], [10.077, 7.845, 10.736], [6.399, 9.158, 17.724], [9.881, 6.034, 19.225], [4.616, 10.238, 15.874], [1.281, 7.696, 17.988]]}, "structure_after_r2SCAN": {"cell_angstrom": [10.5, 10.5, 30.0], "elements": "Si Si O O Si O Si O Si Si O O O O O O Si O O Si O O Si O O O O O Si O O O O Si O O Si Si O O Si O Si Si O O Si Si O O O O O O Si O O O O O O O Si O O Si O Si Si O O Si O O O O O O Hf O Hf O O O Hf O O O O O O O Hf O O Hf O O O Hf O Hf Hf Hf Hf O Hf O Hf Hf O Hf O O O O O Hf O O Hf Hf O O Hf Hf O O O O O O O O O Hf Hf O O O Hf O Hf Hf O O O Dy O O Gd O Gd Gd O O Dy Gd Dy Dy O O O O", "tags": "01010000111000011101111001001111111001100001110001010110001110011110111022211112211121111122122211112122122121122121211221212111121112221121111211111111111111111111", "positions_angstrom": [[4.026, 0.804, 6.331], [5.063, 10.052, 17.463], [7.85, 9.579, 5.485], [7.561, 6.648, 10.432], [6.425, 9.243, 6.243], [7.815, 1.216, 8.699], [9.622, 6.257, 6.16], [5.628, 2.714, 8.979], [8.864, 0.514, 14.365], [2.497, 2.491, 10.822], [10.299, 5.466, 11.92], [0.784, 2.546, 5.64], [5.471, 4.987, 5.692], [0.204, 5.222, 5.46], [9.85, 6.064, 7.779], [5.494, 7.888, 9.476], [6.565, 1.605, 9.711], [1.891, 9.921, 9.678], [6.724, 6.075, 7.752], [6.35, 6.497, 9.301], [10.233, 4.173, 9.678], [3.703, 3.546, 10.543], [10.374, 3.991, 11.273], [9.876, 7.841, 5.814], [8.093, 5.905, 5.651], [6.465, 8.672, 11.761], [2.8, 4.302, 5.58], [1.184, 4.244, 7.653], [7.253, 7.249, 12.007], [5.802, 0.169, 10.045], [1.013, 6.479, 9.618], [2.095, 2.035, 9.341], [7.972, 10.267, 15.49], [4.686, 3.985, 9.296], [5.43, 5.289, 9.887], [3.598, 0.368, 7.865], [8.024, 10.09, 8.609], [2.419, 4.876, 14.668], [9.531, 1.87, 15.073], [4.524, 2.376, 6.175], [1.084, 0.961, 5.944], [5.212, 10.276, 5.859], [9.383, 9.387, 6.055], [3.451, 9.579, 15.012], [7.05, 3.497, 13.483], [2.812, 1.05, 11.595], [1.238, 4.073, 6.041], [2.177, 0.593, 8.654], [4.113, 4.438, 7.832], [6.311, 6.348, 12.916], [6.049, 7.687, 5.844], [3.487, 5.481, 13.596], [2.629, 0.649, 5.463], [8.548, 9.314, 9.952], [7.792, 2.519, 12.461], [6.734, 9.429, 7.845], [9.28, 9.691, 7.66], [1.032, 0.646, 7.531], [6.961, 2.294, 11.091], [1.308, 3.23, 11.607], [1.104, 7.198, 13.565], [10.432, 10.447, 5.362], [4.257, 4.004, 6.275], [7.988, 1.043, 13.114], [8.775, 7.387, 12.609], [2.535, 9.981, 11.17], [1.52, 8.986, 11.908], [0.467, 5.274, 8.673], [5.52, 9.144, 10.542], [2.122, 1.933, 17.198], [3.951, 9.144, 11.078], [6.55, 6.152, 6.158], [5.422, 9.848, 23.838], [7.888, 8.428, 22.496], [2.873, 9.971, 23.952], [7.45, 2.772, 20.191], [2.139, 3.377, 20.249], [9.644, 9.496, 19.157], [8.43, 4.661, 19.995], [10.396, 9.999, 23.994], [9.724, 1.424, 23.642], [4.95, 6.428, 16.595], [0.131, 8.196, 21.875], [7.893, 4.914, 18.041], [9.491, 4.762, 23.509], [10.454, 9.782, 16.521], [3.792, 9.188, 18.113], [10.425, 4.026, 17.16], [2.892, 4.804, 18.169], [0.144, 4.885, 21.922], [2.984, 6.629, 23.879], [7.912, 4.576, 22.325], [5.752, 1.574, 19.969], [0.488, 3.088, 23.788], [8.357, 6.454, 23.969], [6.644, 10.033, 22.268], [0.068, 1.159, 21.886], [6.073, 3.562, 16.189], [5.16, 5.162, 21.783], [1.027, 3.122, 18.58], [5.452, 1.372, 22.033], [3.744, 8.666, 20.162], [4.127, 8.311, 23.39], [1.817, 3.084, 22.262], [9.993, 5.968, 13.859], [2.64, 8.338, 21.976], [1.529, 10.034, 22.345], [9.846, 3.241, 19.762], [4.179, 1.124, 23.642], [9.593, 5.99, 17.071], [1.929, 6.612, 20.314], [9.549, 8.103, 23.546], [0.297, 6.514, 23.85], [5.246, 8.28, 21.689], [2.718, 4.876, 22.035], [2.18, 5.887, 15.888], [5.705, 1.815, 24.65], [9.066, 1.275, 19.754], [8.745, 5.141, 15.355], [8.575, 3.034, 24.35], [6.853, 6.403, 22.452], [3.604, 4.924, 20.081], [7.963, 0.944, 22.921], [1.802, 9.525, 20.14], [4.247, 5.012, 23.544], [0.276, 7.829, 19.667], [9.255, 3.075, 11.986], [7.32, 0.223, 20.44], [4.788, 3.371, 19.512], [3.403, 3.088, 23.713], [8.409, 7.607, 17.429], [7.274, 6.318, 20.42], [10.054, 10.047, 13.831], [5.476, 6.84, 23.826], [2.657, 1.22, 22.121], [1.611, 6.538, 22.281], [3.128, 6.824, 17.288], [8.352, 1.195, 17.928], [5.935, 4.367, 24.33], [4.636, 10.361, 20.303], [0.698, 8.819, 14.864], [4.326, 6.814, 19.276], [8.527, 9.663, 17.303], [6.764, 2.881, 23.411], [10.172, 7.208, 15.535], [0.911, 4.407, 14.218], [2.209, 0.121, 14.707], [8.18, 3.16, 16.383], [3.909, 8.751, 13.743], [3.158, 3.499, 15.18], [4.229, 3.088, 17.21], [2.556, 8.542, 15.943], [1.259, 2.136, 15.121], [6.477, 6.832, 18.212], [5.181, 1.09, 18.023], [0.458, 1.259, 18.977], [1.532, 10.197, 17.966], [5.671, 4.919, 14.405], [3.036, 7.333, 12.503], [10.083, 7.869, 10.732], [6.413, 9.214, 17.754], [9.856, 6.093, 19.233], [4.64, 10.245, 15.896], [1.297, 7.755, 18.022]]}, "notes_on_the_results": {"known_limit": "Where our DFT code holds a lanthanide's 4f shell in the core, it uses pslibrary's PAW files with an added f projector. That projector was set by agreement with VASP, so a repeat in VASP isn't wholly independent. "}, "run_times": ["melt and quench of 2 cells with the learned potential PET-MAD, 64 runs (164 atoms): 2,118 to 5,476 s each on 4 vCPUs (AMD EPYC, Intel Xeon).", "r²SCAN relaxation in VASP, 128 runs (164 atoms): 1,031 to 5,583 s each on 16 vCPUs (AMD EPYC, Intel Xeon).", "HSE06 single point in VASP, 4 runs (164 atoms): 1,487 to 2,239 s each on 16 vCPUs (AMD EPYC)."]}